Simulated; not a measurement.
{"material": "AlN with Lu on 8.33% of the cation sites, as a (0001) film at +2% biaxial strain", "series": ["AlN with 4 X on cation sites, in a cell of 48 formula units, as a film at +2% strain: the element X changes", "AlN with 4 Lu on cation sites, in a cell of 48 formula units, as a film: the strain changes", "AlN with n Lu on cation sites, in a cell of 48 formula units, as a film at +2% strain: the number n changes"], "method": "Plane-wave PAW DFT in our DFT code, with static nuclei, in a neutral periodic cell of 48 formula units, Al44Lu4N48. Structures were searched with the learned potential PET-MAD, which also proposed the steps, and relaxed on r²SCAN+rVV10's forces at the k-point (¼, ¼, ¼). Values in r²SCAN, PBEsol and LDA are each relaxed again in that functional, on its own lattice, and HSE06's are single points on the r²SCAN+rVV10 structures. Energies, gaps and charges are taken on four k-points that include Γ, after a search for lower electronic states, which also tries spin in the main method, and in the others if the gap is narrow. A gap is between the last filled and the first empty level there, a defect's included. The smooth cutoff is centred at 570 eV, or 510 eV in HSE06. The film is a bulk cell with no surfaces, whose plane is held at this strain from the same composition's stress-free wurtzite phase (positive is tensile). Its height is free. The cations are in one fixed quasi-random arrangement. Coordinations are Hoppe's effective ones, with their weighted bond lengths. The dopants' and vacancies' sites aren't searched again in the reversed state, so it can differ in energy. Uniform reversal is a climbing elastic band on which the columns of atoms along c are held in step. The atoms are otherwise free. A barrier is its top over the starting state. That top wasn't tested for a second unstable direction, so a lower way may lie beside it. The polarisation is half the charge that a reversal moves along c, by Berry phases. Those phases, and the images' and the reversed state's energies, are at (¼, ¼, ¼). The steepest slope is the field along c at which the band's own path would run downhill throughout. Nothing is relaxed in a field, so it only estimates the intrinsic coercive field. Real films switch by nuclei and moving walls, at lower fields. The free path holds no atoms, and its barrier depends on the cell's size. It was searched with PET-MAD, on which its way between the saddles rests. The other methods have only the saddle that is highest in the main one.", "known_errors": ["The checks against measurements give mean differences, for r²SCAN+rVV10 unless another method is named. Our marks were set beforehand. A value's is in brackets, and changes between compositions or stresses have to be within 50% of their size, with 80% going the right way.", "The polarisation, against the remanent one of AlScN, AlBN, AlYN, AlGdN, GaScN and ZnMgO films: 7% off on 15 values (mark 10%); the changes are 37% off; 6 of 6 go the right way. This met our marks.", "The steepest slope of a uniform reversal's energy against its polarisation, in stress-free cells, against alloy films' coercive fields: 4.0 times as large on 9 values (mark 50%). This missed our marks. In clamped AlScN it's 6 times. Films switch by nuclei and moving walls.", "That slope's relative changes, against those of coercive fields: the changes are 39% off; 12 of 14 go the right way. This met our marks.", "Barriers have no measured values. Other dopants weren't checked, nor the effects of vacancies.", "VASP's r²SCAN+rVV10 differs by 1% on 6 barriers (of 228 meV per formula unit on average).", "In undoped crystals, on 24 barriers (of 409 meV per formula unit on average), the differences from the RPA are 3% for r²SCAN+rVV10, 4% for r²SCAN, 8% for PBEsol, 4% for LDA and 2% for HSE06.", "The free path is searched twice, the second time harder, and the lower sound one is kept. ", "Our DFT code warns that the Berry phases' mesh is coarse, but 2×2×4 k-points changed 7 polarisations by 0.2% at most.", "Another quasi-random arrangement of the dopants changed 12 uniform barriers by 4% on average, and 19 meV per formula unit at most."], "starting_state": {"r²SCAN+rVV10": {"a_A": 3.22, "c_A": 4.935, "c_over_a": 1.533, "mean_u": 0.391, "least_and_most_buckling_of_a_column_A": [0.39, 0.58], "volume_per_cation_site_A3": 22.15, "by_element": {"Al": {"coordination": 4.0, "bond_A": 1.915, "bader_charge_e": 2.49}, "Lu": {"coordination": 4.1, "bond_A": 2.163, "bader_charge_e": 1.95}, "N": {"coordination": 3.9, "bond_A": 1.923, "bader_charge_e": -2.45}}, "mean_stress_in_the_plane_GPa": 7.9}, "gap_eV": {"r²SCAN+rVV10": 4.13, "HSE06": 4.86}}, "uniform_reversal": {"by the layered hexagonal structure": {"motion": "Each buckled layer flattens, and buckles the other way.", "barrier_meV_per_formula_unit": {"r²SCAN+rVV10": 259.7, "r²SCAN": 267.5, "PBEsol": 224.1, "LDA": 224.8, "HSE06": 263.3}, "polarisation_uC_per_cm2": {"r²SCAN+rVV10": 118.0, "r²SCAN": 118.1, "PBEsol": 116.4, "LDA": 118.1}, "steepest_slope_as_a_field_there_and_back_MV_per_cm": {"r²SCAN+rVV10": [26.8, 26.8], "r²SCAN": [27.4, 27.4], "PBEsol": [23.5, 23.5], "LDA": [24.1, 24.1]}, "reversed_state's_energy_meV_per_formula_unit": {"r²SCAN+rVV10": 0.3, "r²SCAN": 0.3, "PBEsol": 0.2, "LDA": 0.2}, "r²SCAN+rVV10": {"anions'_mean_travel_against_the_cations_A": 1.076, "effective_charge_of_an_anion_over_that_travel_e": -3.03, "images": {"charge_switched_uC_per_cm2": [0.0, 8.2, 19.5, 35.4, 56.3, 84.2, 118.0, 151.8, 179.6, 200.6, 216.5, 227.9, 236.0], "energy_meV_per_formula_unit": [0.0, 14.2, 53.3, 111.4, 176.2, 234.6, 259.7, 234.7, 176.5, 112.0, 53.7, 14.6, 0.3], "largest_force_left_eV_per_A": 0.03}}, "top": {"r²SCAN+rVV10": {"a_A": 3.22, "c_A": 4.371, "c_over_a": 1.358, "mean_u": 0.5, "least_and_most_buckling_of_a_column_A": [0.0, 0.0], "volume_per_cation_site_A3": 19.62, "by_element": {"Al": {"coordination": 3.9, "bond_A": 1.88, "bader_charge_e": 2.52}, "Lu": {"coordination": 4.7, "bond_A": 2.123, "bader_charge_e": 1.9}, "N": {"coordination": 3.8, "bond_A": 1.89, "bader_charge_e": -2.47}}, "mean_stress_in_the_plane_GPa": -18.7}, "gap_eV": {"r²SCAN+rVV10": 3.35, "HSE06": 4.12}}}}, "lowest_free_path_found": {"search": "PET-MAD relaxed 10 paths, towards 1 reversed state. The one that was kept, by its r²SCAN+rVV10 top, began as the route by the layered hexagonal structure, taken by single columns. It has 21 high summits in PET-MAD, of which r²SCAN+rVV10 refined 1.", "barrier_meV_per_formula_unit": {"r²SCAN+rVV10": 71.3, "r²SCAN": 68.5, "PBEsol": 69.0, "LDA": 71.6, "HSE06": 68.0}, "r²SCAN+rVV10": {"barrier_eV_per_cell": 3.42, "barrier_over_the_lowest_uniform_one": 0.27, "columns_at_the_top": {"under a fifth of the way": 16, "on their way": 1, "over four fifths of the way": 7}}, "top": {"r²SCAN+rVV10": {"a_A": 3.22, "c_A": 4.974, "c_over_a": 1.545, "mean_u": 0.4609, "least_and_most_buckling_of_a_column_A": [-0.6, 0.6], "volume_per_cation_site_A3": 22.32, "by_element": {"Al": {"coordination": 3.9, "bond_A": 1.906, "bader_charge_e": 2.5}, "Lu": {"coordination": 4.2, "bond_A": 2.173, "bader_charge_e": 1.96}, "N": {"coordination": 3.8, "bond_A": 1.915, "bader_charge_e": -2.45}}, "mean_stress_in_the_plane_GPa": 6.0}, "gap_eV": {"r²SCAN+rVV10": 3.73, "HSE06": 4.44}}}, "changes": {"from": "AlN with Lu on 8.33% of the cation sites, as a (0001) film at 0% biaxial strain", "the barrier to uniform reversal by the layered hexagonal structure, in meV per formula unit": {"r²SCAN+rVV10": -142.3, "r²SCAN": -139.7, "PBEsol": -137.9, "LDA": -144.1, "HSE06": -139.8, "methods_agree_on_the_sign": "yes"}, "the barrier on the lowest free path found, in meV per formula unit": {"r²SCAN+rVV10": -7.1, "r²SCAN": -6.5, "PBEsol": -7.6, "LDA": -8.3, "HSE06": -6.3, "methods_agree_on_the_sign": "yes"}, "the polarisation that reverses by the layered hexagonal structure, in μC/cm²": {"r²SCAN+rVV10": -10.2, "r²SCAN": -9.9, "PBEsol": -10.7, "LDA": -11.0, "methods_agree_on_the_sign": "yes"}}, "r²SCAN+rVV10_structure_at_the_top_by_the_layered_hexagonal_structure": {"cell_A": [[9.659, 0.0, 0.0], [0.0, 11.153, 0.0], [0.0, 0.0, 8.742]], "fractional_positions": {"Al": "0.9990 0.0023 0.9730; 0.1648 0.2507 0.9732; 0.0014 0.1672 0.2198; 0.1619 0.4165 0.2148; 0.9939 0.0021 0.4726; 0.1610 0.2510 0.4719; 0.0000 0.1675 0.7255; 0.1602 0.4163 0.7293; 0.9981 0.5000 0.9721; 0.1630 0.7505 0.9715; 0.0029 0.6658 0.2199; 0.1613 0.9152 0.2155; 0.9930 0.4995 0.4732; 0.1587 0.7511 0.4741; 0.9999 0.6646 0.7259; 0.1602 0.9163 0.7299; 0.3308 0.9994 0.9728; 0.5016 0.2439 0.9792; 0.3298 0.1688 0.2146; 0.5017 0.4104 0.2181; 0.5055 0.2450 0.4659; 0.3296 0.1645 0.7310; 0.3304 0.5021 0.9747; 0.4991 0.7524 0.9656; 0.3288 0.6725 0.2133; 0.5000 0.9213 0.2145; 0.5032 0.7531 0.4812; 0.3287 0.6742 0.7313; 0.5032 0.9186 0.7310; 0.6696 0.9994 0.9724; 0.8341 0.2483 0.9737; 0.6698 0.1642 0.2199; 0.8372 0.4104 0.2197; 0.6738 0.9994 0.4732; 0.8341 0.2484 0.4716; 0.6713 0.1606 0.7254; 0.8388 0.4138 0.7258; 0.6718 0.4982 0.9730; 0.8373 0.7524 0.9673; 0.8375 0.9208 0.2202; 0.6753 0.4976 0.4731; 0.8380 0.7528 0.4795; 0.6712 0.6699 0.7252; 0.8364 0.9180 0.7256", "Lu": "0.3312 0.9988 0.4726; 0.5025 0.4119 0.7263; 0.3298 0.5037 0.4683; 0.6676 0.6685 0.2229", "N": "0.0004 0.0042 0.2180; 0.1648 0.2512 0.2174; 0.9995 0.1654 0.4745; 0.1460 0.4106 0.4693; 0.9992 0.0029 0.7276; 0.1660 0.2509 0.7277; 0.9998 0.1677 0.9708; 0.1644 0.4168 0.9757; 0.9972 0.5010 0.2182; 0.1638 0.7497 0.2171; 0.9989 0.6628 0.4762; 0.1439 0.9101 0.4710; 0.9988 0.4995 0.7272; 0.1616 0.7524 0.7286; 0.9988 0.6653 0.9697; 0.1634 0.9166 0.9746; 0.3301 0.0014 0.2126; 0.5002 0.2436 0.2176; 0.3314 0.1853 0.4714; 0.5181 0.4082 0.4636; 0.3292 0.9970 0.7330; 0.5018 0.2268 0.7265; 0.3308 0.1670 0.9741; 0.4999 0.4143 0.9806; 0.3328 0.5021 0.2121; 0.4834 0.7610 0.2177; 0.3315 0.6897 0.4751; 0.5200 0.9124 0.4763; 0.3161 0.5095 0.7318; 0.5006 0.7509 0.7291; 0.3319 0.6697 0.9703; 0.5008 0.9195 0.9690; 0.6687 0.9985 0.2176; 0.8359 0.2463 0.2231; 0.6703 0.1631 0.4691; 0.8349 0.4129 0.4726; 0.6712 0.9974 0.7281; 0.8328 0.2485 0.7223; 0.6700 0.1652 0.9761; 0.8359 0.4127 0.9729; 0.6702 0.4829 0.2173; 0.8526 0.7603 0.2245; 0.6687 0.6654 0.4829; 0.8346 0.9175 0.4744; 0.6860 0.5072 0.7280; 0.8374 0.7532 0.7221; 0.6687 0.6683 0.9646; 0.8352 0.9170 0.9717"}}, "run_times": ["one route's r²SCAN+rVV10 relaxations and elastic bands in our DFT code, with starts and steps from PET-MAD (96 atoms): 553 s on 8 vCPUs (Intel Xeon).", "a search for paths with PET-MAD, and its r²SCAN+rVV10 saddles in our DFT code, 2 runs (96 atoms): 2,233 to 6,523 s each on 16 vCPUs (Intel Xeon).", "r²SCAN+rVV10 single points in our DFT code, with a search for lower electronic states and Bader charges (96 atoms): 351 s on 8 vCPUs (Intel Xeon).", "the phases, bands and saddle relaxed again in r²SCAN, in our DFT code, with steps from PET-MAD (96 atoms): 821 s on 8 vCPUs (Intel Xeon).", "r²SCAN single points in our DFT code, with a search for lower electronic states (96 atoms): 79 s on 8 vCPUs (Intel Xeon).", "the phases, bands and saddle relaxed again in PBEsol, in our DFT code, with steps from PET-MAD (96 atoms): 397 s on 8 vCPUs (Intel Xeon).", "PBEsol single points in our DFT code, with a search for lower electronic states (96 atoms): 165 s on 8 vCPUs (Intel Xeon).", "the phases, bands and saddle relaxed again in LDA, in our DFT code, with steps from PET-MAD (96 atoms): 442 s on 8 vCPUs (Intel Xeon).", "LDA single points in our DFT code, with a search for lower electronic states (96 atoms): 152 s on 8 vCPUs (Intel Xeon).", "HSE06 single points in our DFT code, with a search for lower electronic states (96 atoms): 564 s on 16 vCPUs (AMD EPYC).", "r²SCAN+rVV10 single points in our DFT code, with a search for lower electronic states and Berry phases (96 atoms): 238 s on 8 vCPUs (Intel Xeon).", "r²SCAN single points in our DFT code, with a search for lower electronic states and Berry phases (96 atoms): 287 s on 8 vCPUs (Intel Xeon).", "PBEsol single points in our DFT code, with a search for lower electronic states and Berry phases (96 atoms): 156 s on 8 vCPUs (Intel Xeon).", "LDA single points in our DFT code, with a search for lower electronic states and Berry phases (96 atoms): 137 s on 8 vCPUs (Intel Xeon)."]}